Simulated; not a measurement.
{"formula": "FeCuGe4", "space_group": "I4/mcm", "property": "plasma frequency and Fermi velocity", "method": {"name": "r²SCAN", "program": "The DFT code and BoltzTraP2 26.3.1", "known_error": "In our tests on 28 metals, its plasma frequencies missed the measured ones by 13% in the median and were mostly too high, most of all in the magnets Fe and FeSn, at 1.7 and 2.6 times the measured."}, "notes": ["BoltzTraP2 interpolated the bands from 999 irreducible k-points. The sums over the Fermi surface are at 300 K, without spin–orbit coupling. The plasma frequency is Drude's, unscreened. All electrons are taken to have one mean free path λ, which isn't calculated. Correlations that make electrons heavier are left out.", "These are the figures of the magnetic order that is given, and can change much with that order.", "The remaining notes are on the crystal's structure and ground state.", "r²SCAN puts the magnetic metals Cr, Fe and Co too low in energy beside many of their compounds, so one that has been made can seem unstable, most of all where that element is among its competing phases.", "r²SCAN can give a metal moments that are too large, or that the real one lacks, and can choose the wrong order."], "values": {"plasma_frequency_eV": 2.48, "rms_fermi_velocity_1e5_m_per_s": 2.96, "resistivity_times_mean_free_path_1e-16_ohm_m2": 28.2, "lowest_plasma_frequency_eV": 2.47, "highest_plasma_frequency_eV": 2.51, "resistivity_times_mean_free_path_along_best_axis_1e-16_ohm_m2": 26.5, "resistivity_times_mean_free_path_along_worst_axis_1e-16_ohm_m2": 32.4}, "structure": {"cell": {"a": 5.931, "c": 10.124}, "sites": [["Fe", "4a", 0, 0, 0.25], ["Cu", "4c", 0, 0, 0], ["Ge", "16l", 0.1543, 0.6543, 0.1385]], "relaxed_in": "r²SCAN", "starting_structure": "a calculated one from the Alexandria database"}, "ground_state": {"method": "r²SCAN", "program": "dft", "energy_above_hull_meV_per_atom": 195, "magnetic_order": "antiferromagnetic"}, "notes_on_the_results": {"notes": ["The plasma frequency is 2.47 eV in the ab plane and 2.51 along c, with a root mean square of 2.48. On their own k-mesh, these sums have 0.40 states per eV and atom at the Fermi level.", "The resistivity times λ is 26.5 × 10⁻¹⁶ Ω m² in the ab plane and 32.4 along c, with a harmonic mean of 28.2."]}, "run_times": {"this_property": ["r²SCAN single point with band energies, 11 runs (24 atoms, 294 k-points, spin-polarised): from 44 s (bands at 30 k-points) to 2.8 min (bands at 390 k-points) on 16 vCPUs, summing to 19 min.", "BoltzTraP2, band interpolation and Boltzmann transport, 5 runs (24 atoms, 16 bands): from 4 s (30 irreducible k-points) to 12 s (999 irreducible k-points) on 4 vCPUs (AMD EPYC), summing to 29 s.", "Together these used 5.0 vCPU-hours."]}}